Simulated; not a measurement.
{"formula": "Ni2SiO4", "space_group": "Fd-3m", "property": "the elastic constants, and the bulk, shear and Young's moduli, in HSE06+D3", "method": {"name": "small strains in HSE06, starting from the crystal as relaxed in HSE06+D3", "program": "dft", "run_in": "HSE06+D3", "as_run": ["The DFT code strained the relaxed crystal in HSE06+D3. Its stresses aren't corrected for its coarse k-mesh, since r²SCAN may not hold this insulator's state."], "in_general": "The crystal is relaxed in HSE06, with D3 dispersion if its ground state is in HSE06+D3 or has layers, chains or molecules, and strained slightly along each independent direction, in its magnetic order. Each cell's atoms are relaxed on a coarse k-mesh, and r²SCAN's change of stress on a fine one corrects for that, except in magnetic, correlated or nearly gapless insulators. The moduli are Hill's means at 0 K. The DFT code relaxes the crystal and each strained cell's atoms, and gives the stresses. Our own scripts combine them and fit the constants."}, "notes": ["The DFT code strained the relaxed crystal in HSE06+D3. Its stresses aren't corrected for its coarse k-mesh, since r²SCAN may not hold this insulator's state."], "caution": "Some of these results are doubtful; see the notes after them.", "structure": {"origin_choice": 2, "cell": {"a": 8.007}, "sites": [["Ni", "16c", 0, 0, 0], ["Si", "8b", 0.375, 0.375, 0.375], ["O", "32e", 0.2562, 0.2562, 0.2562]], "relaxed_in": "HSE06+D3", "starting_structure": "a measured one from the Crystallography Open Database"}, "values": {"bulk_modulus_in_HSE06+D3_in_GPa": 244, "shear_modulus_in_HSE06+D3_in_GPa": 112, "Young's_modulus_in_HSE06+D3_in_GPa": 290}, "notes_on_the_results": {"notes": ["Elastic constants in GPa (atoms relaxed under strains of about 1%, averaged over magnetic domains): C₁₁ = 396, C₁₂ = 168, C₄₄ = 110.", "A polycrystal, by Hill's mean: bulk modulus 244 GPa, shear modulus 112 GPa, Young's modulus 290 GPa, Poisson's ratio 0.30."], "on_the_method": {"caveats": ["D3's coefficients change steeply with this crystal's size, which may have given it a false cell, energy, modulus or magnetic order."]}}, "run_times": {"this_calculation": ["HSE06+D3 relaxation in a fixed cell for the elastic constants, 5 runs (28 atoms, 32 k-points, spin-polarised): from 57 s (3 steps) to 4.8 min (5 steps) on 16 vCPUs, summing to 12 min."]}}